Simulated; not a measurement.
{"formula": "LaScS2", "space_group": "R3m", "property": "band gap", "method": {"name": "HSE06, without phonons or spin–orbit coupling", "program": "dft", "known_error": "In our tests HSE06 closed several narrow gaps, of up to 0.3 eV, and an optical one of 0.75 eV. A zero can also be false where the real crystal has a lower symmetry."}, "notes": ["The calculation keeps the crystal's symmetry, so it could miss a gap that needs orbitals or charges to order, or atoms to pair."], "structure": {"cell": {"a": 3.829, "c": 20.493}, "sites": [["La", "3a", 0, 0, 0], ["Sc", "3a", 0, 0, 0.1763], ["S", "3a", 0, 0, 0.5747], ["S", "3a", 0, 0, 0.767]], "relaxed_in": "r²SCAN", "starting_structure": "a calculated one from the Alexandria database"}, "values": {"band_gap_eV": 0.0}, "ground_state": {"method": "r²SCAN", "program": "dft", "energy_above_hull_meV_per_atom": 88, "band_gap_eV": 0.0, "magnetic_order": "none"}, "notes_on_the_results": {"notes": ["The valence and conduction bands overlap, by at least 0.52 eV."]}, "run_times": {"this_property": ["HSE06 single point with band energies (4 atoms, 196 k-points, bands at 4 k-points): 22 s on 16 vCPUs (Intel Xeon)."]}}